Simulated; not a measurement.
{"title": "Selective deposition: Ru(cymene)(chd) [(1,3-cyclohexadiene)(p-cymene)ruthenium] on a layer of the inhibitor SiMe₃(NMe₂) [(dimethylamino)trimethylsilane] on methylated amorphous SiO₂ (a model of SiOCH), with 2.8 Si–CH₃ and 1.4 OH per nm²", "layer": {"each_molecule_binds_by": "SiMe₃(NMe₂) + H* → SiC₃H₉* + C₂H₇N", "molecules_in_the_full_cell": 1, "molecules_per_nm2": 0.7, "note": "The layer is taken as given here, whether or not it would form and last at a process's temperature."}, "notation": "A star marks what is bound to the surface, and an inhibitor's group is written as its formula in square brackets.", "series": [{"series": "Selective deposition: Ru(cymene)(chd) [(1,3-cyclohexadiene)(p-cymene)ruthenium] on a layer of SiMe₃(NMe₂) [(dimethylamino)trimethylsilane] on each surface", "what_changes": "the surface"}, {"series": "Selective deposition: each precursor on a layer of SiMe₃(NMe₂) [(dimethylamino)trimethylsilane] on methylated amorphous SiO₂ (a model of SiOCH), with 2.8 Si–CH₃ and 1.4 OH per nm²", "what_changes": "the precursor"}, {"series": "Selective deposition: Ru(cymene)(chd) [(1,3-cyclohexadiene)(p-cymene)ruthenium] on a layer of each inhibitor on methylated amorphous SiO₂ (a model of SiOCH), with 2.8 Si–CH₃ and 1.4 OH per nm²", "what_changes": "the inhibitor"}], "method": {"slab": "The slab was cut from a glass that the learned potential PET-MAD-S 1.6 quenched from the melt, and that r²SCAN+rVV10 relaxed to zero stress. Its lower part is held, and the cut bonds there are capped with H or OH. That potential chose which silanols to condense, and CH₃ then took the place of four of the six OH that were left. One OH lies in the open, and the other is sheltered, on a Si that also bears a CH₃. r²SCAN+rVV10 relaxed that, and found none of a learned potential's annealed forms lower. Learned potentials proposed the layer's packing. For this record DFT relaxed all but the 34 held atoms of the slab's 121 (Si₃₀C₇H₂₈O₅₆), in a periodic cell of 12.05 by 12.04 Å at 91° (1.45 nm²) that is 30 Å high.", "dft": "Plane-wave PAW DFT, with a cutoff of 540 eV (around which the plane waves fade out), the Γ point alone, Gaussian smearing of 0.01 eV and a dipole correction. Each gas is one molecule in a box, at the same cutoff. Structures were converged on r²SCAN+rVV10's own forces, to 0.05 eV/Å, or at worst 0.1, unless a doubt says otherwise, by our optimiser, in which a learned potential only chooses the next point. Each energy is then a single point with a search for lower electronic states, magnetic ones included. The values in HSE06-D3(BJ), optB88-vdW, rev-vdW-DF2 and ωB97M-V are such single points on r²SCAN+rVV10's structures, and not those methods' own minima or saddles.", "search": "The structures were proposed by the potential PET-MAD (PET-MAD-S 1.6, learned from r²SCAN without spin), with D3(BJ) added. For binding, the whole precursor was dropped on the layer from up to 32 starts, and the lowest were briefly annealed with the layer. A reaction's own start counts as bound too, unless the potential's way in to it has a hump that would hinder it. A lower start behind such a hump is noted, or listed as a reaction if it binds by over 1.8 eV. Each search's energies count from the lowest, in DFT, of a few forms of the layer alone, among them any lower one that it had itself made. These reactions were searched, unless a note says otherwise: the sort that is fastest on the clean face and up to two others, at the roomiest places that the layer leaves, and the likeliest of a few sorts of attack on the inhibitor. For each, the precursor was lowered into the layer from up to 32 starts, held with its bonds half made, and annealed. The lowest structures were climbed to saddles, or scanned along those bonds. Where the top was low, the precursor was also drawn back out by stages, to look for a higher point on its way in. DFT then converged the best path's top and its products, but didn't follow the path between them. A saddle has a negative curvature in DFT along the reacting bonds, and may have soft unstable motions besides. Where none was reached, the top is a structure that springs held, without the springs' energy, which can lie above or below the true saddle. Where the way in has a top too, the values are for the one whose free energy at 500 K is estimated to be higher, and each rate takes whichever is higher by its own method and temperature. A second learned potential also annealed some of the best structures, and its structure is used where DFT found that clearly lower. A lower pose or path, or another reaction altogether, may exist.", "states": "All of these are r²SCAN+rVV10's, unless a key names another method. An atom's number is its place in the cell, and a bonded neighbour is any atom within about 1.3 times the sum of the covalent radii, which at a saddle can be a mere contact. Energies count from the surface before the step, with any arriving gas far away. A slab's gap and edges are those of the whole thin slab at its k-points, surface states and underside included, so they aren't the material's own. The dipole is the whole cell's, and is positive where its positive end is on top. The room above a site is the mean distance to the inhibitors' nearest heavy atom from points 1.5, 3 and 4.5 Å above it, each counted up to 6 Å. Positions are those of the precursor and the atoms that hold it, with the vacuum along +z.", "rates": "Rates are by transition-state theory, from each named method's energies on r²SCAN+rVV10's structures, with a value for each temperature. The spread is the range of the methods' logarithms. rev-vdW-DF2 and optB88-vdW are close kin, so their agreement shows little. Gases are ideal, with their translation, rigid rotation, symmetry number and spin. Estimated vibrations come from a rule of ours, which turns a gas's rigid motions into soft vibrations and is fitted to calculated ones, so their prefactors are only typical ones. On 919 calculated states, most of them outside that fit, it misses the free energy's thermal part by 12% on average (about 13-fold in a rate at 280 °C), and by far more with bulky ligands, so it's shifted to match a like calculated state where there is one. For a bulky precursor that is bonded or reacting on an insulator's layer, that shift instead comes from fits of ours to how tightly its structure is held, made on about 4,000 calculated states. With each face left out in turn, they miss those states' thermal part by 5% on average (about threefold in a rate at 250 °C). They're less sure in the most crowded states, and at a top that is no saddle. Every site is taken to cover 0.2 nm², to match the calculated one, to ignore its neighbours and to trap each molecule that strikes it while it's empty. Desorption follows from that by detailed balance. “At once” marks a constant over kT/h, about 10¹³ s⁻¹, where this theory fails and no spread is given. A reaction's rate is how fast an unreacted site is converted for good, if that were its only reaction. A product can fall back until its by-product leaves, or until a further step uses it up, which is assumed to take a second. Only the time that a site spends unreacted is counted, so a rate can exceed that step's. The rate includes the wait for a molecule, so it can't exceed the collisions, and methods that all reach that limit may still differ on the barrier. Tunnelling, other conformers and a weakly bound molecule's free gliding are left out, so the spread isn't the whole error. These are single steps on an ideal face, and not rates of growth."}, "known_errors": ["This method's transition states missed our check against measurements: r²SCAN+rVV10 put 18 of 19, mostly of small molecules on silicon and metals, lower against the gas than experiments do, and was off by 0.38 eV on average (76% of their mean size, or 3.7 decades in a rate at 250 °C), and rev-vdW-DF2 by 0.30 eV (59%). A second check judged r²SCAN+rVV10's mean errors by pass marks that we fixed beforehand. Its measurements are mostly of small molecules, and its desorptions mostly of weakly bound ones, near 200 K. The 55 free-energy barriers to desorption from metals were 22% off, mostly too high, which passes, but is no better than guessing one value for all (rev-vdW-DF2 was 30% off, mostly too low, and misses). Without Au and Ag r²SCAN+rVV10's error is 32%, which would miss. The 31 on bare oxides and graphite were 18% off, which passes (rev-vdW-DF2 was 29% off, and misses). The 20 prefactors of desorption were 1.5 decades off, mostly too high, which only just passes, but is no better than guessing one value for all. The 16 free-energy barriers to a first reaction on metals were 26% off, mostly too low, which misses (rev-vdW-DF2 was 26% off, mostly too low, and misses). The 14 free-energy barriers to a layer's decomposition on metals were 51% off, mostly too high, which misses, and is no better than guessing one value for all (rev-vdW-DF2 was 50% off, and misses). The worst was four times too high, in a perfect layer that left its fragments no free site, and 3 more layers gave no value. The 10 chances that a precursor reacts at a collision were 4.2 decades off, too high in 8, which misses, and is no better than guessing one value for all (rev-vdW-DF2 was 4.0 decades off, too high in 8, and misses). About half of those references are our estimates from the dose that saturates a face, whereas the calculation is for its best site. The 12 chances that H₂ or CH₄ reacts at a collision with a metal were 1.6 decades off, too high in 12, which passes (rev-vdW-DF2 was 1.0 decades off, too high in 10, and passes). The 43 full layers' densities were 27% off, which misses. On metals the outcome was right for 42 of 43 molecules that react on heating, and 18 of 27 that leave whole, which misses. Another 5 of its slowest cases hadn't ended. No rate was checked for a precursor of Mo, Ru or Hf, on a native oxide, or for any precursor on a layer.", "The layer is one packing in a small periodic cell, on an ideal slab, and a missing molecule repeats in every cell. A real layer has a range of gaps, and boundaries and dirt, and can spread aside to make room. A co-reactant can also change it, as by hydrolysing a silane's remaining ligands. So these numbers don't say whether a real film grows. No barrier in a layer has been checked against a measurement.", "Forty cases on layers were searched again, from another seed and with twice the effort. In r²SCAN+rVV10, 76 bound states moved by 0.06 eV on average (5% of the binding), and three were lower by 0.2 to 0.9 eV. 126 reactions' tops moved by 0.15 eV (13% of their mean distance from the gas's level): 12 were lower by 0.2 to 1.3 eV, and 14 higher by 0.2 to 1.0. So the fastest rate at 250 °C moved over a hundredfold on 17 of 75 faces. Both searches share their potentials and their rules for sites, and can miss the same path.", "Outside the rates, energies are electronic ones, extrapolated to no smearing, with no zero-point, thermal or entropy terms and no spin–orbit coupling. They hold for this slab and coverage, and the slab's size wasn't varied for this case.", "These are calculated steps on ideal slabs, and no forecast of whether or where a film grows, even where the methods agree. A rule that we built on such steps called 22 of 50 published cases of selective deposition rightly (44%), where always saying “no selectivity” gets 25.", "The SiOCH slab may not be in its lowest form. "], "doubts": ["This is one patch of 1.5 nm² of one glass, whose sites differ from each other and from other patches'. It has strained small rings, and hollows about 5 Å deep. Its methyls are all on top, where a real low-k film also has them inside, and often pores."], "on_the_full_layer": {"the_layer_alone": {"room_above_the_roomiest_site_Å": 6.0, "gap_eV": {"r²SCAN+rVV10": 5.81, "HSE06-D3(BJ)": 6.68}, "band_edges_from_the_vacuum_eV": {"r²SCAN+rVV10": {"highest_filled": -7.05, "lowest_empty": -1.24}, "HSE06-D3(BJ)": {"highest_filled": -7.72, "lowest_empty": -1.04}}, "dipole_e_Å": 0.0}, "binding": {"value": {"quantity": "adsorption energy of the whole precursor, which is negative where it binds", "eV": {"r²SCAN+rVV10": -0.81, "HSE06-D3(BJ)": -0.9, "optB88-vdW": -1.12, "rev-vdW-DF2": -0.73, "ωB97M-V": -0.95}, "agreement": "The slab's 5 methods with dispersion agree on the sign, and span 0.39 eV, or 48% of r²SCAN+rVV10's value."}, "held_by": "no bond or hydrogen bond, going by distances", "shortest_distances_Å": {"its H to the face's Si": 2.98}, "height_of_its_Ru_above_the_undisturbed_layer's_highest_heavy_atom_Å": 0.3, "bader_charge_of_the_bound_molecule_e": 0.01}, "reactions": [{"sort": "addition of the face's O–H to its chd ligand and its Ru", "equation": "O–H* + Ru(cymene)(chd) → O–Ru(cymene)(chd·H)*"}, {"sort": "addition of the face's O–H to its cymene ligand and its Ru", "equation": "O–H* + Ru(cymene)(chd) → O–Ru(chd)(cymene·H)*", "outcome": "DFT converged a saddle. On the way in between the inhibitors, the potential found no hump that lay above both its own top of the reaction and a level 1.1 eV under the gas.", "doubts": ["Some of these results are doubtful; see the notes after them."], "values": [{"quantity": "energy of the saddle, from the layer and the gas apart", "eV": {"r²SCAN+rVV10": 1.39, "HSE06-D3(BJ)": 1.53, "optB88-vdW": 0.97, "rev-vdW-DF2": 1.44, "ωB97M-V": 1.7}, "agreement": "The slab's 5 methods with dispersion agree on the sign, and span 0.73 eV, or 53% of r²SCAN+rVV10's value."}, {"quantity": "barrier, from the bound precursor to the saddle", "eV": {"r²SCAN+rVV10": 2.2, "HSE06-D3(BJ)": 2.43, "optB88-vdW": 2.09, "rev-vdW-DF2": 2.17, "ωB97M-V": 2.64}, "agreement": "The slab's 5 methods with dispersion span 0.55 eV, or 25% of r²SCAN+rVV10's value."}, {"quantity": "that top less the same reaction's on the clean face, each from its own reactants apart, in its own cell and at its own best site, which needn't be the same one", "eV": {"r²SCAN+rVV10": 0.67, "HSE06-D3(BJ)": 0.69, "optB88-vdW": 0.61, "rev-vdW-DF2": 0.67, "ωB97M-V": 0.67}, "agreement": "The slab's 5 methods with dispersion agree on the sign, and span 0.08 eV, or 12% of r²SCAN+rVV10's value."}, {"quantity": "reaction energy with all the products on the surface, from the layer and the gas apart", "eV": {"r²SCAN+rVV10": 0.51, "HSE06-D3(BJ)": 0.62, "optB88-vdW": 0.11, "rev-vdW-DF2": 0.6, "ωB97M-V": 0.51}, "agreement": "The slab's 5 methods with dispersion agree on the sign, and span 0.51 eV, or 100% of r²SCAN+rVV10's value."}], "states": [{"state": "the reaction's top", "energy_eV": 1.39, "lengths_Å": {"H108–C132": 1.35, "Ru122–O107": 2.17, "O107–H108": 1.28, "Ru122–C132": 3.11}, "height_of_its_Ru_above_the_undisturbed_layer's_highest_heavy_atom_Å": -1.3, "bonded_neighbours_Å": {"O107": "Si72 1.62, Ru122 2.17", "H108": "C132 1.35", "Ru122": "C151 2.08, C150 2.09, C128 2.10, C152 2.12, C149 2.12, C129 2.40, C127 2.45, O107 2.17", "C132": "H146 1.09, H108 1.35, C126 1.44, C131 1.44"}, "bader_charges_e": {"O107": -1.44, "H108": 0.4, "Ru122": 0.79, "C132": -0.15}, "gap_eV": {"r²SCAN+rVV10": 2.52, "HSE06-D3(BJ)": 3.53}, "dipole_e_Å": 0.29}, {"state": "the products on the surface", "energy_eV": 0.51, "lengths_Å": {"H108–C132": 1.09, "Ru122–O107": 2.08, "O107–H108": 2.72, "Ru122–C132": 2.91}, "height_of_its_Ru_above_the_undisturbed_layer's_highest_heavy_atom_Å": -1.0, "bonded_neighbours_Å": {"O107": "Si72 1.57, Ru122 2.08", "H108": "C132 1.09", "Ru122": "O107 2.08, 8 C at 2.10 to 2.38", "C132": "H108 1.09, H146 1.10, C131 1.50, C126 1.50"}, "bader_charges_e": {"O107": -1.5, "H108": 0.02, "Ru122": 0.93, "C132": 0.07}, "gap_eV": {"r²SCAN+rVV10": 2.58, "HSE06-D3(BJ)": 3.64}, "dipole_e_Å": 0.64}], "notes_on_the_results": {"doubts": ["Its saddle wasn't followed down to the reactants and the products."]}}], "not_searched": ["No attack on the inhibitor was searched, since none of the usual sorts suits it and this precursor.", "The clean face's reaction Ru(cymene)(chd) → Ru(cymene)* + chd wasn't searched here."], "rates": {"celsius": [150, 250, 350], "gas_pressure_Pa": 10, "log10_collisions_with_a_site_per_second": [4.2, 4.1, 4.1], "the_whole_molecule": {"vibrations": "estimated", "entropy_of_adsorption_J_per_mol_K_at_250_C_and_1_bar": -211, "desorption": {"log10_prefactor_per_second_at_250_C": 18.9, "arrhenius_activation_energy_eV_at_250_C": {"r²SCAN+rVV10": 0.7, "rev-vdW-DF2": 0.62, "optB88-vdW": 1.0, "HSE06-D3(BJ)": 0.78, "ωB97M-V": 0.83}, "log10_rate_constant_per_second": {"r²SCAN+rVV10": [10.6, 12.2, "at once"], "rev-vdW-DF2": [11.5, 13.0, "at once"], "optB88-vdW": [6.9, 9.3, 10.8], "HSE06-D3(BJ)": [9.6, 11.4, 12.6], "ωB97M-V": [9.0, 10.9, 12.2], "spread": [4.6, 3.7, null]}}, "log10_share_of_sites_taken_if_it_did_not_react": {"r²SCAN+rVV10": [-6.4, -8.1, -9.2], "rev-vdW-DF2": [-7.4, -8.9, -9.8], "optB88-vdW": [-2.8, -5.1, -6.7], "HSE06-D3(BJ)": [-5.4, -7.3, -8.5], "ωB97M-V": [-4.8, -6.8, -8.1], "spread": [4.6, 3.8, 3.1]}}, "reactions": [{"equation": "O–H* + Ru(cymene)(chd) → O–Ru(cymene)(chd·H)*"}, {"equation": "O–H* + Ru(cymene)(chd) → O–Ru(chd)(cymene·H)*", "note": "By r²SCAN+rVV10 at 150 °C its product mostly falls back, so its rate rests on the assumed further step, and would be higher if that is quicker.", "vibrations": "estimated", "over_its_transition_state_from_the_bound_molecule": {"log10_prefactor_per_second_at_250_C": 12.0, "log10_rate_constant_per_second": {"r²SCAN+rVV10": [-13.0, -8.3, -5.0], "rev-vdW-DF2": [-12.7, -8.0, -4.8], "optB88-vdW": [-11.7, -7.2, -4.1], "HSE06-D3(BJ)": [-15.8, -10.5, -6.9], "ωB97M-V": [-18.3, -12.5, -8.6], "spread": [6.6, 5.3, 4.5]}}, "log10_rate_per_site_per_second_if_it_were_the_only_reaction": {"r²SCAN+rVV10": [-23.8, -22.4, -21.4], "rev-vdW-DF2": [-24.8, -23.2, -22.1], "optB88-vdW": [-19.0, -18.5, -18.2], "HSE06-D3(BJ)": [-25.0, -23.4, -22.2], "ωB97M-V": [-23.8, -22.3, -21.3], "spread": [6.0, 4.9, 4.0]}}]}}, "run_times": ["annealing of the layer with the learned potential PET-MAD and D3(BJ) (121 atoms): 353 s on 16 vCPUs (AMD EPYC).", "search for the precursor's poses on the layer with the learned potential PET-MAD and D3(BJ) (160 atoms): 749 s on 16 vCPUs (Intel Xeon).", "search for the precursor's reaction in the layer with the learned potential PET-MAD and D3(BJ), 2 runs (160 atoms): 2,412 to 2,867 s each on 16 vCPUs (AMD EPYC, Intel Xeon).", "r²SCAN+rVV10 relaxation of a molecule in the DFT code, with the learned potential PET-MAD choosing the steps (39 atoms): 61 s on 16 vCPUs (AMD EPYC).", "r²SCAN+rVV10 single point of a molecule in the DFT code, with a search for lower electronic states (39 atoms): 84 s on 16 vCPUs (AMD EPYC).", "r²SCAN+rVV10 relaxation, with the learned potential PET-MAD choosing the steps, 8 runs (121 to 160 atoms): 27 to 320 s each on 16 vCPUs (AMD EPYC, Intel Xeon).", "anneals by molecular dynamics, and relaxations with a learned potential, and not DFT, 5 runs (160 atoms): 60 to 172 s each on one shared H100.", "r²SCAN+rVV10 single point, with a search for lower electronic states, 6 runs (121 to 160 atoms): 78 to 213 s each on 16 vCPUs (AMD EPYC, Intel Xeon).", "r²SCAN+rVV10 search for a saddle in the DFT code, with the learned potential PET-MAD choosing the steps, 4 runs (160 atoms): 124 to 587 s each on 16 vCPUs (AMD EPYC).", "rev-vdW-DF2 single point, with a search for lower electronic states (121 atoms): 50 s on 16 vCPUs (AMD EPYC).", "optB88-vdW single point, with a search for lower electronic states (121 atoms): 70 s on 16 vCPUs (AMD EPYC).", "HSE06-D3(BJ) single point, with a search for lower electronic states (121 atoms): 13 s on one H200.", "ωB97M-V single point, with a search for lower electronic states (121 atoms): 31 s on one H200.", "rev-vdW-DF2 single point of a molecule in the DFT code, with a search for lower electronic states (39 atoms): 70 s on 16 vCPUs (Intel Xeon).", "optB88-vdW single point of a molecule in the DFT code, with a search for lower electronic states (39 atoms): 42 s on 16 vCPUs (AMD EPYC).", "HSE06-D3(BJ) single point of a molecule in the DFT code, with a search for lower electronic states (39 atoms): 14 s on one H200.", "ωB97M-V single point of a molecule in the DFT code, with a search for lower electronic states (39 atoms): 25 s on one H200.", "rev-vdW-DF2 single points on 5 structures in the DFT code, with a search for lower electronic states (160 atoms): 243 s on 16 vCPUs (AMD EPYC).", "optB88-vdW single points on 5 structures in the DFT code, with a search for lower electronic states (160 atoms): 221 s on 16 vCPUs (AMD EPYC).", "HSE06-D3(BJ) single points on 5 structures in the DFT code, with a search for lower electronic states (160 atoms): 70 s on one H100.", "ωB97M-V single points on 5 structures in the DFT code, with a search for lower electronic states (160 atoms): 188 s on one H100."]}